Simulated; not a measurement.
{"formula": "CaTa6C3S6", "space_group": "C2/m", "property": "relaxed structure and formation energy", "method": {"name": "r²SCAN", "program": "dft", "known_error": "On compounds other than oxides and halides in our tests, it missed measured formation enthalpies by 0.06 eV per atom and volumes by 1.6% on average. Its competing phases and elements may have used any of our builds. Put on one zero, their energies agreed within 0.13 meV per atom in nine of ten, but about one magnetic run in fifty ended in another state."}, "notes": ["A learned potential took the relaxation's first steps, and DFT finished it. No distortion of lower symmetry was looked for, except any that an order of spins or orbitals brings, so the crystal may be unstable against one.", "The values with spin–orbit coupling rest on a further run, with no atom moved. All the others leave it out.", "The hull is built from a list of measured and predicted phases of these elements, in the same method. Most of those were relaxed by a learned potential and then loosely by DFT, which in a few left the potential's cell as it was.", "In our tests the cohesive energies of 22 transition metals missed by 0.4 eV per atom on average, and a compound carries its elements' errors in proportion.", "The states at the Fermi level are averaged over about 0.1 eV.", "A label such as Ta1 counts that element's sites, in the structure's order.", "Our list of phases has no other structure of this formula, so none was compared."], "values": {"formation_energy_eV_per_atom": -1.232, "energy_above_hull_meV_per_atom": 0, "cohesive_energy_eV_per_atom": 6.88, "band_gap_eV": 0.0, "states_at_fermi_level_per_eV_per_atom": 0.23, "unenhanced_sommerfeld_coefficient_mJ_per_K2_per_mol_of_atoms": 0.53, "density_g_per_cm3": 8.2, "volume_Å3_per_atom": 17.13, "magnetic_order": "none", "formation_energy_with_spin_orbit_eV_per_atom": -1.226, "band_gap_with_spin_orbit_eV": 0.0, "states_at_fermi_level_with_spin_orbit_per_eV_per_atom": 0.22, "dimensions_of_bonding": 3, "is_polar": false, "nearest_neighbours_Å": {"Ta–C": 2.23, "Ta–S": 2.51, "Ca–S": 2.79}, "neighbours": {"Ca": "6 S at 2.79 Å", "Ta1 and Ta2": "3 C at 2.23 Å, 3 S at 2.51 to 2.54 Å and 3 Ta at 2.96 to 2.97 Å [TaC₃S₃ octahedron, angles 82 to 97°]", "C1 and C2": "6 Ta at 2.23 Å", "S1 and S2": "3 Ta at 2.51 to 2.54 Å and 1 Ca at 2.79 Å"}, "shortest_distances_of_other_pairs_Å": {"Ca–Ta": 3.65}, "lowest_mixture_of_other_formulas": [{"formula": "Ta2CS2", "space_group": "P3m1", "share_of_atoms": 0.469, "formation_energy_eV_per_atom": -1.077, "structure_is_from": "our own calculations"}, {"formula": "CaTa3S6", "space_group": "P6_3/mcm", "share_of_atoms": 0.25, "formation_energy_eV_per_atom": -1.543, "structure_is_by_analogy": true}, {"formula": "Ta6C5", "space_group": "P3_112", "share_of_atoms": 0.206, "formation_energy_eV_per_atom": -0.718, "structure_is_by_analogy": true}, {"formula": "CaS", "space_group": "Fm-3m", "share_of_atoms": 0.075, "formation_energy_eV_per_atom": -2.461, "structure_is_from": "the Materials Project"}], "energy_above_that_mixture_meV_per_atom": -9}, "structure": {"cell": {"a": 5.753, "b": 9.983, "c": 9.734, "beta": 101.36}, "sites": [["Ca", "2a", 0, 0, 0], ["Ta", "4i", 0.1269, 0, 0.382], ["Ta", "8j", 0.1269, 0.3334, 0.3814], ["C", "2d", 0, 0.5, 0.5], ["C", "4h", 0, 0.1671, 0.5], ["S", "4i", 0.2667, 0, 0.7894], ["S", "8j", 0.2382, 0.1683, 0.2109]], "relaxed_in": "r²SCAN", "before_relaxation": {"source": "a guess, made by putting other elements into another crystal's structure, and relaxing or resizing it with learned potentials", "space_group": "C2/m", "cell": {"a": 5.773, "b": 9.997, "c": 9.655, "beta": 101.49}, "sites": [["Ca", "2a", 0, 0, 0], ["Ta", "4i", 0.1263, 0, 0.381], ["Ta", "8j", 0.1268, 0.3336, 0.3807], ["C", "2d", 0, 0.5, 0.5], ["C", "4h", 0, 0.1669, 0.5], ["S", "4i", 0.2676, 0, 0.7915], ["S", "8j", 0.2379, 0.1684, 0.2089]]}}, "notes_on_the_results": {"notes": ["Through its 6 S, Ca shares faces with 2 Ta, and corners with 12 Ta. Through its 3 C and 3 S, Ta1 shares a face with 1 Ca, edges with 9 Ta, and corners with 3 Ta (Ta–C–Ta 180°). Through its 3 C and 3 S, Ta2 shares edges with 9 Ta, and corners with 3 Ca and 3 Ta (Ta–C–Ta 180°).", "The formation energy is relative to fcc Ca, bcc Ta, graphite and orthorhombic S₈.", "The relaxed crystal is itself among the listed phases, one built by analogy with a form of MnTa₆C₃S₆.", "No lower state came from starting with parallel spins."]}, "run_times": {"relaxation_and_ground_state": ["The learned potential PET-MAD, first guess at the structure, which DFT may not use (16 atoms): 13 s on 4 vCPUs (AMD EPYC).", "r²SCAN single point (16 atoms, 45 k-points, spin-polarised): 16 s on 4 vCPUs (AMD EPYC).", "r²SCAN single point, 4 runs (16 atoms): from 8 s (135 k-points, light settings) to 15 s (336 k-points) on 16 vCPUs (AMD EPYC), summing to 48 s.", "r²SCAN relaxation, 2 runs (16 atoms): 13 s (135 k-points, 5 steps) and 21 s (336 k-points, 4 steps) on 16 vCPUs (AMD EPYC).", "r²SCAN single point with band energies (16 atoms, 196 k-points, bands at 298 k-points): 25 s on 16 vCPUs (AMD EPYC).", "r²SCAN single point with density of states (16 atoms, 75 k-points, 600-point k-mesh for the density of states): 16 s on 16 vCPUs (AMD EPYC).", "r²SCAN+SOC single point with density of states (16 atoms, 75 k-points, 600-point k-mesh for the density of states): 52 s on 16 vCPUs (AMD EPYC).", "Together these used 49 vCPU-minutes."]}}